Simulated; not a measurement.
{"formula": "Si", "space_group": "Cmcm", "property": "spin–orbit splittings at the band edges", "method": {"name": "r²SCAN with spin–orbit coupling", "program": "dft", "known_error": "In our tests on 11 semiconductors with no atom heavier than tellurium, r²SCAN's split-off energies were typically 5% under the measured ones (in Carrier and Wei, arXiv:cond-mat/0403409), while its gaps are usually too narrow, and its spin splittings have had only one test against measurement (Sakano et al., arXiv:1205.3005)."}, "notes": ["The bands, and so the gap, were made self-consistent with spin–orbit coupling, with no atom moved.", "The crystal has an inversion, which with time reversal keeps every level twofold, so no band's spins are split.", "Coordinates of k are in the reciprocal axes of the conventional cell.", "The remaining notes are on the crystal's structure and ground state.", "A crystal with this formula and space group has been made, but this one began from another, predicted structure, and needn't have the same arrangement of atoms.", "The gap in r²SCAN is typically 20 to 30% too narrow, by our tests."], "caution": "The crystal's structure or ground state is in some doubt; see the notes after the results.", "values": {"r²SCAN_gap_without_the_coupling_eV": 1.39, "r²SCAN_gap_with_the_coupling_eV": 1.39, "valence_top_at": "Γ", "conduction_bottom_at": "near k = (0, 0, 0.33)", "valence_spin_splitting_meV": 0, "valence_spin_splitting_coefficient_α_eV_Å": 0, "conduction_spin_splitting_meV": 0, "conduction_spin_splitting_coefficient_α_eV_Å": 0}, "measured": ["Measured on Si (α): band gap 1.1 eV.", "Measured on Si (adamantine, Fd-3m): band gap 1.12 eV (300 K).", "Measured on Si (Fd-3m): band gap 1.11 eV (300 K)."], "structure": {"cell": {"a": 16.747, "b": 12.817, "c": 9.988}, "sites": [["Si", "4c", 0, 0.1446, 0.25], ["Si", "8e", 0.399, 0, 0], ["Si", "8f", 0, 0.2486, 0.0603], ["Si", "8f", 0, 0.4214, 0.1312], ["Si", "8g", 0.0708, 0.8722, 0.25], ["Si", "8g", 0.1158, 0.045, 0.25], ["Si", "16h", 0.1191, 0.2126, 0.5594], ["Si", "16h", 0.1761, 0.3755, 0.6267], ["Si", "16h", 0.1923, 0.0817, 0.0591]], "relaxed_in": "r²SCAN", "starting_structure": "a calculated one from the Alexandria database"}, "ground_state": {"method": "r²SCAN", "program": "dft", "energy_above_hull_meV_per_atom": 130, "magnetic_order": "none"}, "notes_on_the_results": {"notes": ["Without the coupling, neither edge is a threefold level that lies clear of the other bands, so no split-off energy is given.", "The remaining notes are on the crystal's structure and ground state.", "Another structure of this formula, a measured one (COD 4104917) in space group Fd-3m, lies 130 meV per atom below the crystal."]}, "run_times": {"this_property": ["r²SCAN+SOC single point with band energies (46 atoms, 16 k-points, with a search for the band edges over many further k-points): 41 s on 16 vCPUs (AMD EPYC)."]}}